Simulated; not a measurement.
{"material": "amorphous Si₃₂Ge₂₅Se₄₃", "nominal_atomic_percent": {"Ge": 25.0, "Se": 43.0, "Si": 32.0}, "how_its_cells_were_made": "A learned potential (a NEP) cooled 6 melts of about 100 atoms (starting temperature 1200 K) at 0.7 K/ps, under 0.3 GPa, and another, PET-MAD, annealed them. VASP, in r²SCAN+rVV10 without spin, then relaxed each glass's atoms and volume at 0 K. The melts were cooled under a load, which was chosen to bring six trial glasses near their measured densities. So fast a quench leaves more disorder than a real glass has, and the composition may really crystallise or unmix.", "cell": "Number 6 of 6. One cell's values scatter about the glass's.", "atoms_in_the_cell": {"Ge": 25, "Se": 43, "Si": 32}, "structure": {"method": "A learned potential's quench, last relaxed in r²SCAN+rVV10 by our DFT code.", "cubic_cell_side_angstrom": 13.74, "positions_angstrom": {"Ge": [[5.48, 8.12, 2.9], [10.82, 3.05, 8.14], [13.69, 2.42, 10.27], [2.62, 9.62, 7.42], [4.35, 6.78, 6.17], [0.98, 4.17, 8.74], [12.18, 3.09, 6.1], [8.57, 12.48, 10.61], [0.05, 0.13, 7.69], [13.48, 7.95, 5.0], [3.47, 8.29, 4.48], [11.25, 9.31, 9.82], [2.76, 5.14, 0.81], [12.92, 5.13, 13.29], [1.66, 3.42, 5.07], [0.67, 8.18, 7.47], [5.09, 8.88, 0.38], [3.83, 2.45, 11.35], [12.77, 4.55, 1.95], [1.93, 1.07, 10.73], [0.55, 6.59, 9.43], [2.76, 11.37, 9.2], [2.11, 11.48, 5.81], [1.35, 4.58, 2.84], [11.92, 6.89, 10.16]], "Se": [[13.64, 11.75, 1.18], [11.2, 13.15, 10.4], [2.21, 6.92, 11.14], [6.52, 13.23, 0.97], [4.62, 4.06, 9.78], [7.48, 8.63, 9.65], [3.41, 10.68, 0.94], [11.61, 2.51, 2.39], [10.85, 12.03, 3.78], [1.02, 1.66, 0.59], [5.57, 0.81, 11.39], [0.28, 0.08, 3.87], [0.71, 10.18, 4.03], [8.01, 5.37, 7.34], [3.79, 1.04, 3.07], [7.41, 6.87, 3.91], [7.25, 9.89, 13.28], [0.72, 11.21, 10.45], [4.9, 11.29, 4.0], [8.87, 2.88, 4.71], [4.83, 5.83, 1.97], [4.46, 10.79, 10.83], [10.07, 12.85, 0.31], [3.65, 1.26, 7.33], [10.95, 9.12, 6.41], [7.23, 1.78, 8.03], [8.77, 4.8, 10.85], [7.86, 10.02, 5.41], [11.33, 5.86, 3.42], [1.6, 6.92, 3.54], [9.79, 12.88, 6.88], [7.21, 0.04, 4.47], [10.95, 9.3, 1.62], [11.66, 10.35, 11.97], [6.26, 3.31, 0.02], [10.61, 2.26, 12.68], [5.79, 6.6, 11.99], [5.5, 3.7, 5.03], [8.51, 5.94, 0.83], [0.09, 4.8, 6.47], [6.08, 12.15, 7.72], [4.44, 8.17, 8.09], [0.59, 8.43, 0.42]], "Si": [[12.97, 11.9, 4.67], [3.62, 4.46, 6.09], [8.02, 13.35, 8.32], [8.71, 3.2, 7.02], [1.19, 6.47, 13.12], [12.14, 8.74, 13.48], [9.32, 10.59, 7.08], [3.32, 1.28, 0.85], [3.53, 11.75, 12.69], [4.74, 13.58, 13.3], [6.46, 5.73, 5.63], [7.56, 8.15, 11.89], [3.24, 3.4, 8.11], [12.2, 3.58, 11.64], [11.41, 11.53, 1.65], [9.05, 10.31, 9.42], [12.64, 9.77, 7.9], [0.19, 1.45, 5.68], [6.37, 5.54, 0.21], [10.92, 3.72, 4.19], [1.54, 12.75, 11.91], [5.53, 13.27, 3.01], [10.9, 4.71, 9.98], [13.74, 13.49, 13.46], [13.55, 11.69, 6.89], [2.27, 0.01, 8.66], [12.07, 1.16, 9.04], [9.14, 6.47, 12.41], [3.96, 3.27, 13.59], [6.54, 11.85, 5.5], [11.52, 0.18, 12.65], [11.44, 6.79, 12.51]]}}, "density": {"method": "The volume that VASP's r²SCAN+rVV10 gave after the learned potential's quench.", "known_error": "It was about 4% under the measured density in 32 chalcogenide glasses and films.", "g_per_cm3": 3.91}, "thermal_conductivity": {"method": "Calculated by the harmonic theory of Allen and Feldman, in r²SCAN+rVV10 without spin, by our plane-wave PAW DFT code. That relaxed the cell's atoms again at its volume, to 0.003 eV/Å, and found its force constants by perturbation theory, at 300 eV and Γ. They were interpolated to 4×4×4 wavevectors, with the long-ranged forces of the Born charges. A mode's diffusivity sums its couplings to the others by the heat flux, and we gave that sum's delta function a Gaussian's standard deviation of 0.56 meV, which is four spacings of the lower half of the modes. The modes have Bose–Einstein statistics, and the structure is frozen at every temperature. Anharmonicity, the long free paths of sound waves, any electrons' heat and a film's interfaces are left out.", "known_error": "It usually reads low, and it failed its check on changes. For about 35 chalcogenide glasses and films at room temperature, it gave a median of about 0.75 of the measured value, and 0.6 to 1.15 for eight in ten. Most bulk selenides read about 0.7, as did Ge₂Sb₂Te₅, the best-measured film, while one laboratory's films and two Te-rich glasses mostly read high. It followed the changes among bulk Ge–Ga–Se glasses, but among like tellurides it did worse than assuming none. Other temperatures are unchecked, and many such glasses soften or crystallise below 600 K.", "at_300_k_w_per_m_k": 0.22, "along_x_y_and_z_at_300_k_w_per_m_k": [0.185, 0.221, 0.253], "by_temperature_w_per_m_k": {"100 K": 0.183, "150 K": 0.202, "200 K": 0.212, "250 K": 0.217, "300 K": 0.22, "400 K": 0.223, "500 K": 0.225, "600 K": 0.226}}, "dielectric_response": {"method": "Perturbation theory in r²SCAN+rVV10 by our DFT code, on one shifted k-point, with the ions' part from the harmonic modes at Γ. One soft mode can dominate that part in a cell.", "known_error": "These weren't checked against measurements, and defect levels in a quenched cell's gap can inflate them. In 99 chalcogenide cells the electronic constant was a median 6% above that of a method in VASP, and the static one 9%. In this cell, the program warned that the k-points may be too few for this response.", "electronic_dielectric_constant": 8.82, "static_dielectric_constant": 11.2, "mean_born_charges_e": {"Ge": 0.73, "Se": -1.51, "Si": 1.46}}, "run_times": ["r²SCAN+rVV10 relaxation, perturbation theory with a field and Allen–Feldman sums in our DFT code (100 atoms): 748 s on 16 vCPUs (AMD EPYC)."]}